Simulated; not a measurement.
{"formula": "BaSrYSbO6", "space_group": "F-43m", "property": "large polarons", "method": {"name": "r²SCAN, by Fröhlich's model and Feynman's solution of it, from the band masses, the Born charges and the vibrations at Γ", "program": "dft", "known_error": "In our tests on six simple semiconductors and halides, the electrons' coupling lay within 20% of the value that follows from measurements in five (listed by Devreese, arXiv:cond-mat/0004497) and was half of it in CuCl (whose measured phonon we took from memory), and holes, edges of d or f bands and compounds of Pb, Bi or Po weren't tested."}, "notes": ["Spin–orbit coupling is left out. Where an edge is made of the levels of Sb, other than s levels, it can change that carrier's mass severalfold, and the other values change with the mass.", "Masses are in electron masses, at the polar phonons' energy from each band edge, and α is the Fröhlich coupling. The model leaves out short-range forces, which can trap a carrier whatever its α.", "The remaining notes are on the crystal's structure and ground state.", "The gap in r²SCAN is typically 20 to 30% too narrow, by our tests."], "caution": "Some of these results are doubtful; see the notes after them.", "structure": {"cell": {"a": 8.373}, "sites": [["Ba", "4a", 0, 0, 0], ["Sr", "4b", 0.5, 0.5, 0.5], ["Y", "4c", 0.25, 0.25, 0.25], ["Sb", "4d", 0.75, 0.75, 0.75], ["O", "24g", 0.5135, 0.25, 0.25]], "relaxed_in": "r²SCAN", "starting_structure": "a calculated one from the Materials Project"}, "values": {"electron_frohlich_coupling": null, "electron_polaron_binding_meV": null, "electron_polaron_mass_m_e": null, "hole_frohlich_coupling": null, "hole_polaron_binding_meV": null, "hole_polaron_mass_m_e": null, "mean_longitudinal_polar_phonon_meV": null}, "ground_state": {"method": "r²SCAN", "program": "dft", "energy_above_hull_meV_per_atom": 27, "magnetic_order": "none"}, "notes_on_the_results": {"notes": ["A vibration at Γ is imaginary, at 126i cm⁻¹, so the crystal would distort. That vibration's kinetic energy is 100% O.", "ε∞ is 3.81. What follows is for the undistorted crystal, and leaves out any vibration that stays imaginary with the long wave's own field. By the others, 1/ε∞ − 1/ε₀, as a mean over directions, is 0.247. The longitudinal polar modes that screen most lie between 17 and 93 meV. One mean stands for them only roughly. Of all this, only ε∞ counts as a value.", "Electrons, at Γ: the conductivity mass is 0.40, and α uses ⟨√m⟩² = 0.40. Summed over the polar modes, α is 2.87, and with a mean phonon of 45 meV the length √(ħ/2mω) is 14.6 Å. The polaron is bound by 135 meV, and its mass is 0.72. None of these numbers for the electrons counts as a value, since the crystal would distort.", "Holes, at Γ: the conductivity mass is 2.0, and α uses ⟨√m⟩² = 2.0, over 3 bands. Summed over the polar modes, α is 6.38, and with a mean phonon of 45 meV the length √(ħ/2mω) is 6.6 Å. The polaron is bound by 327 meV, and its mass is 22. The bands' mixing, which is left out, would make the polaron heavier. By direction and band, the masses run from about 0.95 to 14 or more, so one mass stands for them only roughly. The polaron's binding and mass are unsure, since so strongly coupled a carrier may well trap itself and hop, which a large polaron's model doesn't describe. None of these numbers for the holes counts as a value, since the crystal would distort.", "The remaining notes are on the crystal's structure and ground state.", "Another structure of this formula, one from the Materials Project in space group P222, lies 12 meV per atom below the crystal."]}, "run_times": {"this_property": ["r²SCAN DFPT Γ-point phonons, permittivity and Born charges with their ground state (10 atoms, 4×4×4 k-mesh, further k-points of its own for the field's response): 71 s on 4 vCPUs (Intel Xeon).", "r²SCAN single point with band energies (10 atoms, 4×4×4 k-mesh, bands at 49 k-points): 24 s on 4 vCPUs (Intel Xeon).", "Together these used 6.3 vCPU-minutes."]}}